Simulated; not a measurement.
{"formula": "Zr3TiSb2", "space_group": "Immm", "property": "electric field gradients and quadrupole couplings", "method": {"name": "r²SCAN", "program": "dft", "known_error": "In our tests on 74 crystals, none a known magnet or with a U, 83 quadrupole couplings lay typically 10% from the measured ones, but small ones can be far off, and in four salts with nearly degenerate d orbitals Fe's Mössbauer splittings were mostly 1.6 to 3 times too large."}, "notes": ["The gradients are for atoms at rest. Vzz is the tensor's principal value of largest size. A coupling is the size of eQVzz/h, for the isotope's tabulated quadrupole moment Q (Stone, IAEA, INDC(NDS)-0833, 2021). A site's number counts its element's sites in the structure's order.", "Spin–orbit coupling is left out, which can move the gradients at and beside Sb. In our tests it moved some heavy elements' by next to nothing, and Bi's in Bi₂Se₃ by over half.", "The gradients are those of the magnetic state, whose order, uneven filling of the orbitals or slight distortion can give a site a gradient or an asymmetry that the structure's symmetry forbids. Where it makes a site's atoms differ, the largest is given. An NQR line leaves out the hyperfine field of that order, which would split it."], "caution": "Some of these results are doubtful; see the notes after them.", "structure": {"cell": {"a": 3.953, "b": 4.213, "c": 15.644}, "sites": [["Zr", "2a", 0, 0, 0], ["Zr", "4j", 0.5, 0, 0.176], ["Ti", "2c", 0.5, 0.5, 0], ["Sb", "4j", 0.5, 0, 0.3645]], "relaxed_in": "r²SCAN", "starting_structure": "a calculated one from the Alexandria database"}, "values": {"sites": {"Zr1": {"Vzz_1e21_V_per_m2": -6.75, "asymmetry": 0.61, "isotope": "91Zr", "quadrupole_coupling_size_MHz": 28.7, "highest_NQR_line_MHz": 8.1}, "Zr2": {"Vzz_1e21_V_per_m2": -7.8, "asymmetry": 0.06, "isotope": "91Zr", "quadrupole_coupling_size_MHz": 33.2, "highest_NQR_line_MHz": 9.96}, "Ti": {"Vzz_1e21_V_per_m2": -3.92, "asymmetry": 0.09, "isotope": "49Ti", "quadrupole_coupling_size_MHz": 23.4, "highest_NQR_line_MHz": 5.02}, "Sb": {"Vzz_1e21_V_per_m2": 0.81, "asymmetry": 0.27, "Vzz_axis": "along a", "isotope": "121Sb", "quadrupole_coupling_size_MHz": 10.6, "highest_NQR_line_MHz": 3.15}}}, "ground_state": {"method": "r²SCAN", "program": "dft", "energy_above_hull_meV_per_atom": 0, "magnetic_order": "antiferromagnetic"}, "notes_on_the_results": {"notes": ["By Löwdin's projections, Sb's p orbital along the axis of Vzz holds 1.25 electrons, and the two across it 1.27 each on average. These counts move charge from anions to cations, so they compare only between sites with like neighbours, and to about 0.03 electron. In our tests an imbalance of under 0.2 electron followed the gradient poorly.", "At Zr1, Zr2 and Ti, a coarser mesh of k-points may change the gradient by up to a quarter, or by 0.04 × 10²¹ V/m² where it is small.", "The remaining notes are on the crystal's structure and ground state.", "Only some starts reach its moments, and DFT often gives such a metal moments that the real one lacks, so this one's may not be real."]}, "run_times": {"this_property": ["r²SCAN single point with electric field gradients, 2 runs (12 atoms, spin-polarised): 51 s (405 k-points) and 97 s (768 k-points) on 16 vCPUs (AMD EPYC).", "r²SCAN single point (12 atoms, 405 k-points, spin-polarised): 50 s on 16 vCPUs (AMD EPYC).", "Together these used 53 vCPU-minutes."]}}